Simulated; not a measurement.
{"formula": "Fe4Ni15Sb", "space_group": "P4/mmm", "property": "Mössbauer parameters", "of": {"nucleus": "121Sb"}, "method": {"name": "r²SCAN", "program": "dft", "known_error": "In our tests its isomer shifts missed 16 measured ones by 0.5 mm/s on average, and its quadrupole couplings missed 83 measured ones of various elements, three of them Sb's, by 10% in the median."}, "notes": ["The parameters are for atoms at rest. Velocities are for the γ ray of 37.13 keV. The coupling is eQVzz, for the ground level's tabulated quadrupole moment Q of −543 mb (Stone, IAEA, INDC(NDS)-0833, 2021).", "The hyperfine field rests on the calculated magnetic order, leaves out its orbital and dipolar parts, and isn't given as a value. At Sb in Pd₂MnSb it was 15% too large (Phys. Rev. C 13, OSTI 7362589).", "The isomer shift is against InSb, from the density at the nucleus by a straight line that is fitted to the measured shifts of 16 sites. In our tests that line put InSb itself at +0.47 mm/s, and not at zero. How well it ranks similar crystals hasn't been tested.", "Spin–orbit coupling is left out, which can move the gradients at and beside Sb. In our tests it moved some heavy elements' by next to nothing, and Bi's in Bi₂Se₃ by over half.", "The gradients are those of the magnetic state, whose order, uneven filling of the orbitals or slight distortion can give a site a gradient or an asymmetry that the structure's symmetry forbids.", "The remaining notes are on the crystal's structure and ground state.", "r²SCAN puts the magnetic metals Cr, Fe and Co too low in energy beside many of their compounds, so one that has been made can seem unstable, most of all where that element is among its competing phases.", "r²SCAN can give a metal moments that are too large, or that the real one lacks, and can choose the wrong order."], "caution": "The crystal's structure or ground state is in some doubt; see the notes after the results.", "values": {"sites": {"Sb": {"isomer_shift_mm_per_s": 2.95, "quadrupole_coupling_mm_per_s": -2.93, "Vzz_1e21_V_per_m2": 6.68, "asymmetry": 0, "Vzz_axis": "along c", "contact_hyperfine_field_T": null}}}, "structure": {"cell": {"a": 3.561, "c": 17.695}, "sites": [["Fe", "2g", 0, 0, 0.207], ["Fe", "2g", 0, 0, 0.4022], ["Ni", "1c", 0.5, 0.5, 0], ["Ni", "2e", 0, 0.5, 0.5], ["Ni", "2h", 0.5, 0.5, 0.2061], ["Ni", "2h", 0.5, 0.5, 0.4022], ["Ni", "4i", 0, 0.5, 0.1098], ["Ni", "4i", 0, 0.5, 0.3044], ["Sb", "1a", 0, 0, 0]], "relaxed_in": "r²SCAN", "starting_structure": "a calculated one from the Alexandria database"}, "ground_state": {"method": "r²SCAN", "program": "dft", "energy_above_hull_meV_per_atom": 19, "magnetic_order": "antiferromagnetic", "kind_of_order_is_decided_in_this_method": false}, "notes_on_the_results": {"notes": ["At Sb the calculation gives a contact hyperfine field of zero.", "By Löwdin's projections, Sb's valence shell holds 1.62 s and 3.69 p electrons, of which the p orbital along the axis of Vzz holds 1.23 electrons, and the two across it 1.23 each on average. These counts move charge from anions to cations, so they compare only between sites with like neighbours, and to about 0.03 electron. In our tests an imbalance of under 0.2 electron followed the gradient poorly. In a few test crystals an s electron was worth about −19 mm/s of shift, and a p electron +1.", "The remaining notes are on the crystal's structure and ground state.", "The magnetic order is undecided, since the lowest states are too close to rank with confidence."]}, "run_times": {"this_property": ["r²SCAN single point with electric field gradients, 2 runs (40 atoms, spin-polarised): 2.2 min (128 k-points) and 4.4 min (200 k-points) on 16 vCPUs (Intel Xeon).", "r²SCAN single point (40 atoms, 484 k-points, spin-polarised): 14 min on 16 vCPUs (Intel Xeon).", "Together these used 5.6 vCPU-hours."]}}